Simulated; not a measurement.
{"formula": "Rb3AmP2S8", "space_group": "P2_1", "property": "Bader charges", "method": {"name": "r²SCAN+rVV10, with Bader's analysis of the density", "program": "our DFT code", "known_error": "In our tests on over 100 crystals, our DFT code's and VASP's mean charges of an element differed by 0.01 e in the median, and by about 0.3 e at most, in perchlorates, where our DFT code's match a calculation with all the electrons."}, "notes": ["Sites are numbered by element in the order of the structure's list, and are given only where an element's atoms differ by 0.05 e or more.", "A Bader charge is not an oxidation state: in a salt it's usually smaller, and in an alloy it also counts how the atoms share the space.", "Our own script averages the atoms' charges, and gives any maximum of the density on a bond between two like atoms of a non-metal or metalloid to those atoms.", "The values leave out spin–orbit coupling.", "The remaining notes are on the crystal's structure and ground state.", "Nearly all the compounds of Am from which the hull is built are copies of like elements' compounds, so a missing competing phase is likelier than usual.", "A partly filled 5f shell has several states in r²SCAN, and a calculation can end in one that is up to 0.1 eV per atom above the lowest, with another gap and another ranking of the magnetic orders. In our tests against measurement, r²SCAN bound trivalent americium too weakly, by about 0.8 eV for each Am atom, and tetravalent by 0.4. So it can make americium divalent where it really isn't.", "The ground state's moments on americium are the spins alone, without the orbital moments that spin–orbit coupling brings. In trivalent americium, the usual kind, the orbital moment cancels the spin, so americium may really have no moment.", "r²SCAN puts the filled 5f levels of americium too high and the empty ones too low, so the real gap may be much wider than r²SCAN's.", "r²SCAN+rVV10 can choose the wrong magnetic order, or give one to a crystal that really has none."], "caution": "The crystal's structure or ground state is in some doubt; see the notes after the results.", "structure": {"cell": {"a": 9.702, "b": 6.729, "c": 11.322, "beta": 89.63}, "sites": [["Rb", "2a", 0.0986, 0, 0.3464], ["Rb", "2a", 0.138, 0.5056, 0.0872], ["Rb", "2a", 0.341, 0.4934, 0.5686], ["Am", "2a", 0.3915, 0.9835, 0.8453], ["P", "2a", 0.1277, 0.0014, 0.6876], ["P", "2a", 0.404, 0.0222, 0.1624], ["S", "2a", 0.0571, 0.5055, 0.3914], ["S", "2a", 0.1462, 0.7564, 0.7957], ["S", "2a", 0.1578, 0.2468, 0.7921], ["S", "2a", 0.2302, 1.0089, 0.0631], ["S", "2a", 0.2997, 0.9898, 0.5819], ["S", "2a", 0.4, 0.2578, 0.2761], ["S", "2a", 0.4344, 0.575, 0.9509], ["S", "2a", 0.4214, 0.7654, 0.2577]], "relaxed_in": "r²SCAN+rVV10", "starting_structure": "a guess, made by putting other elements into another crystal's structure, with its cell estimated from like compounds, by learned potentials and a fit to DFT's volumes"}, "values": {"mean_charges_e": {"Rb": 0.84, "Am": 1.81, "P": 1.64, "S": -0.95}, "charges_of_unlike_sites_e": {"S1": -1.02, "S2": -0.93, "S3": -0.95, "S4": -0.94, "S5": -0.96, "S6": -0.93, "S7": -0.95, "S8": -0.92}, "mean_basin_volumes_Å3": {"Rb": 27.6, "Am": 20.0, "P": 9.8, "S": 30.9}}, "ground_state": {"method": "r²SCAN+rVV10", "program": "our DFT code", "energy_above_hull_meV_per_atom": 0, "magnetic_order": "ferromagnetic", "kind_of_order_is_decided_in_this_method": false}, "notes_on_the_results": {"notes": ["The remaining notes are on the crystal's structure and ground state.", "The magnetic order is undecided, since the lowest states are too close to rank with confidence."]}, "run_times": {"this_property": ["Our DFT code, r²SCAN+rVV10 single point with Bader charges (28 atoms, 60 k-points, spin-polarised): 5.6 min on 16 vCPUs (Intel Xeon)."]}}